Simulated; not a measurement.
{"formula": "Ti3Sb", "space_group": "Pm-3m", "property": "a calculation that gave no result", "of": {"calculation": "magnetocrystalline anisotropy", "settings": {"functional": "r2SCAN", "self-consistent": false}}, "method": {"name": "magnetocrystalline anisotropy, for the crystal as relaxed in r²SCAN", "program": "dft"}, "notes": ["The remaining notes are on the crystal's structure and ground state.", "r²SCAN can give a metal moments that are too large, or that the real one lacks, and can choose the wrong order."], "caution": "The crystal's structure or ground state is in some doubt; see the notes after the results.", "structure": {"cell": {"a": 4.153}, "sites": [["Ti", "3c", 0, 0.5, 0.5], ["Sb", "1a", 0, 0, 0]], "relaxed_in": "r²SCAN", "starting_structure": "a calculated one from the Open Quantum Materials Database"}, "ground_state": {"method": "r²SCAN", "program": "dft", "energy_above_hull_meV_per_atom": 43, "magnetic_order": "antiferromagnetic"}, "notes_on_the_results": {"notes": ["The anisotropy is not settled, since the spins' response to spin–orbit coupling could not be solved.", "The remaining notes are on the crystal's structure and ground state.", "The crystal lies 43 meV per atom above another structure of this formula, a measured one (COD 1531827) in space group Pm-3n.", "In its magnetic order, a distortion strains the crystal by up to 0.4%, which is averaged out in the structure that is given."]}, "run_times": {"this_calculation": ["r²SCAN single point with force-theorem magnetic anisotropy, stopped by an error (8 atoms, 320 k-points, spin-polarised): 26 s on 16 vCPUs (Intel Xeon)."]}}